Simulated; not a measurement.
{"formula": "Ce2Te7O17Cl2", "space_group": "P2/c", "property": "orbital make-up of the electronic states", "method": {"name": "r²SCAN, with Löwdin's projections of the states", "program": "our DFT code", "known_error": "In our tests on 61 crystals, our DFT code and VASP agreed within 0.05 eV on a centre and 1 point on a share nine times in ten, but another choice of orbitals often changes a share by 10 to 60% of itself, and typically moves a centre by 0.1 eV, or by 0.3 for an early metal's d and 0.7 for a metal's p."}, "notes": ["Our DFT code projects the states on free atoms' orbitals, made orthogonal by Löwdin's method, and our own script averages over energy, so counts and shares are approximate.", "A shell's centre is the mean energy of the middle 80% of its filled states, over all its element's atoms, and its marks are the means around their 10% and 90% points. Its count includes its share of the bonds, so a formally empty shell has one too.", "What a shell has below the lowest energy that is counted, as in the 2s bands of N, O and F, is left out, so its count can be short.", "Energies are from the valence-band top, and states are counted down to −12 eV, or −17 for Te 5s. A shell may have gaps between its marks, so its centre is a mean and needn't be a level. Weight in a distant band can pull a mark far out, and the centre too.", "The shares of the highest filled and the lowest empty state are means over any states that are degenerate with them. Those within 0.3 eV can differ, since a flatter band nearby can outweigh that state.", "The rest of the states lies in shells that aren't named, such as most elements' outer s, or in no orbital, as between the atoms. Most metals' empty p shells aren't projected on, so their neighbours' counts and shares take in part of that weight.", "The d shell of Ce is wide enough to take in part of the neighbours' states, so its weight in the filled states can be too high.", "These states are calculated without spin–orbit coupling, which would split Ce 4f and Te 5p.", "The remaining notes are on the crystal's structure and ground state.", "The gap in r²SCAN is typically 20 to 30% too narrow, by our tests.", "With spin–orbit coupling a gap in r²SCAN is usually too narrow, so it needn't be nearer the real one than the gap without."], "caution": "The crystal's structure or ground state is in some doubt; see the notes after the results.", "values": {"filled_shells": {"Ce 5d": {"electrons_per_atom": 1.4, "centre_eV": -3.31, "lower_mark_eV": -6.0, "upper_mark_eV": -1.4}, "Ce 4f": {"electrons_per_atom": 0.9, "centre_eV": -1.85, "lower_mark_eV": -3.9, "upper_mark_eV": -0.7}, "Te 5s": {"electrons_per_atom": 1.4, "centre_eV": -8.2, "lower_mark_eV": -11.2, "upper_mark_eV": -1.0}, "Te 5p": {"electrons_per_atom": 1.9, "centre_eV": -4.25, "lower_mark_eV": -6.7, "upper_mark_eV": -1.2}, "Cl 3p": {"electrons_per_atom": 5.7, "centre_eV": -0.84, "lower_mark_eV": -2.1, "upper_mark_eV": -0.2}, "O 2p": {"electrons_per_atom": 4.9, "centre_eV": -2.64, "lower_mark_eV": -6.1, "upper_mark_eV": -0.9}}, "shares_within_0.3_eV_of_the_valence_band_top_percent": {"Cl 3p": 44, "O 2p": 35, "Te 5s": 10, "Te 5p": 7, "Ce 4f": 2, "Ce 5d": 1, "the rest": 2}, "shares_within_0.3_eV_of_the_conduction_band_bottom_percent": {"Ce 4f": 96, "O 2p": 3, "Te 5p": 1, "the rest": 1}, "shares_of_the_highest_filled_state_percent": {"Cl 3p": 49, "O 2p": 30, "Te 5s": 11, "Te 5p": 6, "Ce 4f": 3, "the rest": 2}, "shares_of_the_lowest_empty_state_percent": {"Ce 4f": 99, "O 2p": 1}}, "structure": {"cell": {"a": 9.751, "b": 5.371, "c": 20.331, "beta": 111.67}, "sites": [["Ce", "4g", 0.0058, 0.1373, 0.4091], ["Te", "2e", 0, 0.4458, 0.25], ["Te", "4g", 0.2702, 0.322, 0.5815], ["Te", "4g", 0.2918, 0.3964, 0.9114], ["Te", "4g", 0.3277, 0.0097, 0.757], ["Cl", "4g", 0.471, 0.1731, 0.0822], ["O", "2f", 0.5, 0.8121, 0.25], ["O", "4g", 0.0986, 0.2116, 0.2148], ["O", "4g", 0.1188, 0.095, 0.5331], ["O", "4g", 0.1427, 0.4314, 0.0894], ["O", "4g", 0.1431, 0.165, 0.9013], ["O", "4g", 0.1607, 0.3645, 0.3499], ["O", "4g", 0.2133, 0.1222, 0.6641], ["O", "4g", 0.229, 0.4048, 0.4788], ["O", "4g", 0.2782, 0.272, 0.8034]], "relaxed_in": "r²SCAN", "starting_structure": "a measured one from the Crystallography Open Database"}, "ground_state": {"method": "r²SCAN", "program": "our DFT code", "energy_above_hull_meV_per_atom": 0, "magnetic_order": "none"}, "notes_on_the_results": {"notes": ["The remaining notes are on the crystal's structure and ground state.", "The ground state's band edges weren't searched for again with spin–orbit coupling, so its gap with that may be too wide."]}, "run_times": {"this_property": ["Our DFT code, r²SCAN single point with density of states (56 atoms, 45 k-points, 198-point k-mesh for the density of states): 5.0 min on 16 vCPUs (AMD EPYC)."]}}